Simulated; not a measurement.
{"fragment": "Ni(CH2CHCH2)2", "formula": "NiC6H10", "covered_by": "I*, 6 in the cell, or 5.2 a nm²", "face": "NiSi(111)", "about": "Part of a network of reactions for the thermal atomic layer deposition of NiSi on itself. The slab was cut from the crystal at rev-vdW-DF2's lattice (a = 5.156, b = 3.364, c = 5.600 Å), and is 8.2 Å thick, with its lowest 57% of atoms held and Ni and Si outermost. In rev-vdW-DF2 it had the lowest surface energy, by only 1 to 3%, of 39 endings of 9 low-index faces that aren't polar, each in its smallest cell, at chemical potentials midway between those of the film's equilibria with its two neighbouring solids. In rev-vdW-DF2's tests of this slab with Cl, CO and an adatom, a finer k-mesh than the energies' moved an energy of adsorption by up to 0.01 eV (0.8%), a wider cell (where the site was the same) by 0.009 eV (0.7%), and more held layers by 0.03 eV (2.3%), where the percentages are of those energies' mean size.", "method": "Plane-wave PAW DFT in our DFT code. rev-vdW-DF2 made the structures and vibrations, from starts that learned potentials proposed, and r²SCAN+rVV10, optB88-vdW and RPBE are single points on those structures. optB88-vdW is close kin to rev-vdW-DF2, so their agreement shows little. RPBE has no dispersion, so it binds large fragments too weakly, to the slab and to each other. A star marks what is adsorbed. Energies are electronic, with no zero-point energy unless they say so. PET-MAD ran with D3 dispersion. The slab is Ni42Si48, with its lowest 51 atoms held, in a cell of 1.16 nm² by 30 Å, with a dipole correction. Its k-mesh is 2×2 shifted for structures and 3×3 shifted for energies, which are extrapolated from a Gaussian smearing of 0.2 eV. Each energy had a search for lower electronic states. rev-vdW-DF2's also tested for a magnet, and the other methods have spin only where it found one. In a bond or a structure the slab's atoms are marked (s) and the layer's (l), and z is from the slab's highest atom under the layer alone. Atoms count as bonded within 1.22 times the sum of their covalent radii plus 0.1 Å, and hollows of different stacking aren't told apart. Wavenumbers are with the slab held still, so by the reduced mass the stretch of a bond to one of its atoms is too low, by up to about half where that atom is much the lighter. The layer is held still too, so the stretch of a heavy atom's bond to one of its light atoms can be several times too low. The layer's copies are spectators, and whatever the equation names is added to them. Every structure has that same count, which stay whole on the slab but are arranged anew, and its energy is taken against the layer alone, as its own search arranged it, which needn't be the lowest way. What is added can squeeze the spectators into the rest of a small cell, which can cost more than on a wide face at this coverage. Only a metal atom that is added, bare or in a complex, may bond to spectators, and not if one of its ligands is their like. Any other bond to one counts as another species, and so as another step. Whether such a layer would form, or last at a process's temperature, isn't tested here.", "the_layer_alone_in_rev-vdW-DF2": {"copies_by_their_bonds": {"I to 1 Si": 4, "I to 1 Ni and 1 Si": 2}}, "known_errors": ["Against 9 binding energies of H, O and small molecules on Ru, Rh and Ir, derived from measurements, the mean absolute error was 0.33 eV (29% of the mean size) in rev-vdW-DF2, 0.49 (43%) in r²SCAN+rVV10, 0.33 (29%) in optB88-vdW and 0.29 (25%) in RPBE. In rev-vdW-DF2, all of them were too strong. RPBE's error is mostly that of NH₃ and two alkanes, which it binds too weakly or not at all. In rev-vdW-DF2, 7 differences between them of over 0.2 eV (0.61 on average) were 25% off, and 100% had the right sign. So rev-vdW-DF2 missed our pass mark (0.2 eV and 25%, with differences under 50% off and 85% right in sign). Trends between faces are barely tested. No measured case had a halogen, a precursor or a large ligand, or was on Mo or a compound.", "In all 26 whole reactions that were checked against tabulated enthalpies (of metal halides, carbonyls and RuO₄), all four methods put the way from the gaseous precursor to the film too far uphill, by a mean 1.6 to 1.9 eV a molecule (47% to 57% of the mean size). Their spread doesn't show this error, and how it's shared among the steps is unknown.", "That check is of clean faces. Among spectators only two values were checked, water's binding among O on Ru and CO's barrier to burning among O on Rh (with 0.44 of a layer, against the measured 0.5), and the mean absolute error was 0.18 eV (20% of the mean size) in rev-vdW-DF2, 0.33 (37%) in r²SCAN+rVV10, 0.18 (21%) in optB88-vdW and 0.27 (30%) in RPBE. These are too few for a pass.", "A lower arrangement may exist. A fragment that is no step's reactant has seldom had such a start.", "Of 161 random states and tops on covered faces, a search twice as long from another seed found one lower by over 0.1 eV for 29 (18%), by 1.12 eV at most, and only a higher one for 25. It found one for 1 of the 2 that had none.", "In 14 random cases with no spin in the narrower cells, VASP's r²SCAN+rVV10 gave the saddles' heights over their two ends within 0.008 eV of this program's on average (1.0% of their mean size), and 0.04 eV at worst."], "search": "The learned potential PET-MAD relaxed 56 starts, and then 32 changes to the lowest. The starts brought the free molecule down onto the layer or into a hole in it, or took its poses from the clean face, so a lower form may lie behind a barrier. Another learned potential relaxed the lowest again. DFT relaxed 7 of the proposed structures. The given state is from one that was taken from the path of a step.", "reaction": "Ni(CH2CHCH2)2(g) → Ni(CH2CHCH2)2*", "its_energy_eV": {"covered": {"rev-vdW-DF2": -0.99, "r²SCAN+rVV10": -1.13, "optB88-vdW": -0.85, "RPBE": 1.81, "range": "2.94 eV, 246% of their mean size (0.28 eV without RPBE)", "signs": "differ, but only by RPBE's"}, "clean": {"rev-vdW-DF2": -3.2, "r²SCAN+rVV10": -3.56, "optB88-vdW": -3.25, "RPBE": -1.78}}, "rise_from_the_clean_face_eV": {"rev-vdW-DF2": 2.21, "r²SCAN+rVV10": 2.43, "optB88-vdW": 2.4, "RPBE": 3.59, "range": "1.38 eV, 52% of their mean size (0.22 eV without RPBE)", "signs": "agree"}, "entrance": {"about": "A rough estimate of what it costs to get through the layer. PET-MAD pressed the molecule through the layer onto the slab and lifted it off in several ways, and DFT relaxed only the highest point of the lowest one or two, with the height of its centre held and springs that keep its bonds from stretching far, which can raise it. A point whose layer then moved by over 0.8 Å is passed over, so the easiest way in may be lower. It lay 2.5 Å from the slab. That is no saddle, it includes any rearranging of the layer, and the factor has no entropy.", "above_the_free_molecule_eV": {"rev-vdW-DF2": 0.29, "r²SCAN+rVV10": 0.28, "optB88-vdW": 0.23, "RPBE": 2.31, "range": "2.08 eV, 268% of their mean size (0.06 eV without RPBE)", "signs": "agree"}, "°C": [200, 300, 400], "log10_Boltzmann_factor": {"rev-vdW-DF2": [-3.1, -2.5, -2.2], "r²SCAN+rVV10": [-3.0, -2.5, -2.1], "optB88-vdW": [-2.5, -2.0, -1.7], "RPBE": [-24.6, -20.3, -17.3], "range": [22.1, 18.3, 15.6], "range_without_RPBE": [0.6, 0.5, 0.5]}}, "in_rev-vdW-DF2": {"bonded": "Ni to 1 Ni and 3 Si; C to 1 Si (×2)", "bonded_on_the_clean_face": "Ni to 2 Ni and 1 Si; C to 1 Si (×2)", "bonds_to_the_slab_Å": {"Ni1–Si(s)": [2.29, 2.32, 2.42], "Ni1–Ni(s)": [2.69], "C2–Si(s)": [1.94], "C15–Si(s)": [1.95]}, "own_bonds_Å": {"C2–C5": 1.48, "Ni1–C7": 2.14, "C5–C7": 1.39, "Ni1–C10": 2.17, "C10–C13": 1.37, "C13–C15": 1.46}, "bader_charge_e": -1.22, "bader_charges_e": {"Ni1": 0.02, "C2": -0.62, "C5": -0.11, "C7": -0.12, "C10": -0.15, "C13": -0.05, "C15": -0.6}, "work_function_eV": {"the_layer_alone": 4.92, "with_it": 4.52}, "to_the_nearest_spectators_Å": ["H4–I(l) 2.68", "H6–I(l) 2.69", "H16–I(l) 2.77"], "structure_Å": "Ni1 0.00 0.00 0.85; C2 -0.25 -3.36 1.53; H3 -1.13 -4.01 1.64; H4 0.55 -3.74 2.18; C5 -0.61 -1.99 1.98; H6 -1.67 -1.79 2.15; C7 0.32 -1.17 2.61; H8 1.35 -1.52 2.72; H9 -0.03 -0.48 3.37; C10 -0.29 1.66 2.22; H11 -1.00 1.11 2.84; H12 -0.70 2.58 1.79; C13 1.07 1.59 2.36; H14 1.53 0.84 3.01; C15 1.95 2.62 1.82; H16 1.56 3.62 2.05; H17 2.96 2.54 2.24; Ni(s) 1.23 0.92 -1.37; Si(s) -0.81 1.78 -0.58; Si(s) -1.20 -1.41 -0.51; Si(s) 2.02 -0.76 0.00; Si(s) 0.46 -3.70 -0.24; Si(s) 2.22 2.60 -0.10; I(l) 0.45 -6.38 2.67; I(l) -3.92 -0.32 2.14; I(l) -0.32 5.66 2.08"}, "run_times": ["a search for a fragment's layers with the learned potential PET-MAD (102 atoms): 2,554 s on 16 vCPUs (AMD EPYC).", "anneals by molecular dynamics, and relaxations with a learned potential, and not DFT (96 atoms): 101 s on one shared H100.", "relaxations with a learned potential, and not DFT, 2 runs (96 to 113 atoms): 1 s each on one shared H100.", "rev-vdW-DF2 relaxation of a slab in our DFT code, 12 runs (96 to 113 atoms): 73 to 1,038 s each on 16 vCPUs (AMD EPYC, Intel Xeon).", "rev-vdW-DF2 single point on a slab in our DFT code, with a search for lower electronic states, 7 runs (96 to 113 atoms): 48 to 342 s each on 16 vCPUs (AMD EPYC, Intel Xeon).", "a search for a fragment's poses with the learned potential PET-MAD (107 atoms): 1,981 s on 16 vCPUs (AMD EPYC).", "a search for a fragment's poses among spectators with the learned potential PET-MAD (113 atoms): 1,208 s on 16 vCPUs (AMD EPYC).", "r²SCAN+rVV10 single point on a slab in our DFT code, with a search for lower electronic states, 4 runs (96 to 113 atoms): 176 to 377 s each on 16 vCPUs (AMD EPYC, Intel Xeon).", "optB88-vdW single point on a slab in our DFT code, with a search for lower electronic states, 4 runs (96 to 113 atoms): 47 to 64 s each on 16 vCPUs (AMD EPYC).", "RPBE single point on a slab in our DFT code, with a search for lower electronic states, 4 runs (96 to 113 atoms): 50 to 178 s each on 16 vCPUs (AMD EPYC, Intel Xeon).", "rev-vdW-DF2 force constants of an adsorbate by finite differences in our DFT code, 3 runs (113 atoms): 662 to 1,979 s each on 16 vCPUs (AMD EPYC, Intel Xeon).", "rev-vdW-DF2 relaxation with a molecule's height held in our DFT code, with the learned potential PET-MAD choosing the steps, 2 runs (113 atoms): 143 to 555 s each on 16 vCPUs (AMD EPYC, Intel Xeon)."]}